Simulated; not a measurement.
{"formula": "Y2Pd3PtIn2", "space_group": "P3m1", "property": "orbital make-up of the electronic states", "method": {"name": "r²SCAN, with Löwdin's projections of the states", "program": "our DFT code", "known_error": "In our tests on 61 crystals, our DFT code and VASP agreed within 0.05 eV on a centre and 1 point on a share nine times in ten, but another choice of orbitals often changes a share by 10 to 60% of itself, and typically moves a centre by 0.1 eV, or by 0.3 for an early metal's d and 0.7 for a metal's p."}, "notes": ["Our DFT code projects the states on free atoms' orbitals, made orthogonal by Löwdin's method, and our own script averages over energy, so counts and shares are approximate.", "A shell's centre is the mean energy of the middle 80% of its filled states, over all its element's atoms, and its marks are the means around their 10% and 90% points. Its count includes its share of the bonds, so a formally empty shell has one too.", "Energies are from the Fermi level, and states are counted down to −12 eV, or −17 for Y 4d, In 5s and In 5p. A shell may have gaps between its marks, so its centre is a mean and needn't be a level. Weight in a distant band can pull a mark far out, and the centre too.", "Densities of states are of both spins, and are converged to about 5%, except beside narrow peaks and in dips. Those at the Fermi level are averaged over about 0.1 eV, so beside a steep edge they take in its tail.", "The rest of the states lies in shells that aren't named, such as most elements' outer s, or in no orbital, as between the atoms. Most metals' empty p shells aren't projected on, so their neighbours' counts and shares take in part of that weight.", "The d shell of Y is wide enough to take in part of the neighbours' states, so its weight in the filled states and at the Fermi level can be too high.", "These states are calculated without spin–orbit coupling, which would split In 5p and Pt 5d."], "structure": {"cell": {"a": 4.568, "c": 8.943}, "sites": [["Y", "1a", 0, 0, 0], ["Y", "1b", "1/3", "2/3", 0.4939], ["Pd", "1a", 0, 0, 0.3358], ["Pd", "1a", 0, 0, 0.6612], ["Pd", "1b", "1/3", "2/3", 0.8297], ["Pt", "1b", "1/3", "2/3", 0.1578], ["In", "1c", "2/3", "1/3", 0.2447], ["In", "1c", "2/3", "1/3", 0.7445]], "relaxed_in": "r²SCAN", "starting_structure": "a calculated one from the Open Quantum Materials Database"}, "values": {"filled_shells": {"Y 4d": {"electrons_per_atom": 1.9, "centre_eV": -2.57, "lower_mark_eV": -5.6, "upper_mark_eV": -0.3}, "Pd 4d": {"electrons_per_atom": 9.3, "centre_eV": -3.16, "lower_mark_eV": -4.4, "upper_mark_eV": -1.9}, "Pt 5d": {"electrons_per_atom": 9.0, "centre_eV": -3.3, "lower_mark_eV": -4.5, "upper_mark_eV": -1.9}, "In 5s": {"electrons_per_atom": 1.2, "centre_eV": -6.07, "lower_mark_eV": -7.7, "upper_mark_eV": -1.5}, "In 5p": {"electrons_per_atom": 2.1, "centre_eV": -2.94, "lower_mark_eV": -5.2, "upper_mark_eV": -0.3}}, "states_at_the_fermi_level_per_eV_per_atom": 0.58, "mean_states_per_eV_per_atom_in_ranges_from_the_fermi_level": {"−1.5 to 0 eV": 0.43, "−0.3 to 0 eV": 0.52, "0 to 0.3 eV": 0.56, "0 to 1.5 eV": 0.5}, "shares_at_the_fermi_level_percent": {"In 5p": 36, "Y 4d": 30, "Pd 4d": 12, "Pt 5d": 4, "In 5s": 2, "the rest": 15}, "states_at_the_fermi_level_per_eV_per_atom_of_its_element": {"Y 4d": 0.7, "Pd 4d": 0.18, "Pt 5d": 0.21, "In 5s": 0.049, "In 5p": 0.84}}, "ground_state": {"method": "r²SCAN", "program": "our DFT code", "energy_above_hull_meV_per_atom": 4, "magnetic_order": "none"}, "notes_on_the_results": {"notes": ["Within 1.5 eV of the Fermi level the density of states, per eV and atom and averaged over about 0.1 eV, is highest (0.64) at the lower end of that range. Within 1.5 eV of the Fermi level it is lowest (0.31) at +0.75 eV."]}, "run_times": {"this_property": ["Our DFT code, r²SCAN single point with density of states (8 atoms, 324 k-points, 2,312-point k-mesh for the density of states): 31 s on 16 vCPUs (AMD EPYC)."]}}